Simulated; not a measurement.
{"formula": "LiYbAs", "space_group": "Pnma", "property": "plasma frequency and Fermi velocity", "method": {"name": "r²SCAN", "program": "The DFT code and BoltzTraP2 26.3.1", "known_error": "In our tests on 28 metals, its plasma frequencies missed the measured ones by 13% in the median and were mostly too high, most of all in the magnets Fe and FeSn, at 1.7 and 2.6 times the measured."}, "notes": ["BoltzTraP2 interpolated the bands from 2655 irreducible k-points. The sums over the Fermi surface are at 300 K, without spin–orbit coupling. The plasma frequency is Drude's, unscreened. All electrons are taken to have one mean free path λ, which isn't calculated. Correlations that make electrons heavier are left out.", "The remaining notes are on the crystal's structure and ground state.", "A real form can lie above another if it is made at high pressure or temperature. DFT can also misrank two forms, as r²SCAN puts rutile above anatase, and hcp Co above bcc.", "r²SCAN binds trivalent Yb too weakly, by about 0.6 eV for each Yb atom beyond its usual error, and divalent YbCl₂ by 0.4, in our tests against measurement."], "caution": "Some of these results are doubtful; see the notes after them.", "values": {"plasma_frequency_eV": 0.61, "rms_fermi_velocity_1e5_m_per_s": 1.51, "resistivity_times_mean_free_path_1e-16_ohm_m2": 268, "lowest_plasma_frequency_eV": 0.42, "highest_plasma_frequency_eV": 0.84, "resistivity_times_mean_free_path_along_best_axis_1e-16_ohm_m2": 167, "resistivity_times_mean_free_path_along_worst_axis_1e-16_ohm_m2": 403}, "structure": {"cell": {"a": 7.106, "b": 4.242, "c": 7.906}, "sites": [["Li", "4c", 0.1469, 0.25, 0.0662], ["Yb", "4c", 0.0192, 0.25, 0.6943], ["As", "4c", 0.2651, 0.25, 0.3937]], "relaxed_in": "r²SCAN", "starting_structure": "a calculated one from the Materials Project"}, "ground_state": {"method": "r²SCAN", "program": "dft", "energy_above_hull_meV_per_atom": 9, "magnetic_order": "none"}, "notes_on_the_results": {"notes": ["The plasma frequency is 0.84 eV along b, 0.47 along c and 0.42 along a, with a root mean square of 0.61. On their own k-mesh, these sums have 0.12 states per eV and atom at the Fermi level.", "The resistivity times λ is 167 × 10⁻¹⁶ Ω m² along b, 368 along c and 403 along a, with a harmonic mean of 268.", "r²SCAN puts ytterbium's filled 4f states too high, so the real crystal may be a semiconductor, with no Fermi surface.", "In this method it has few carriers, whose number rests on a slight overlap of the bands, so these figures are only rough.", "The remaining notes are on the crystal's structure and ground state.", "The crystal lies 9 meV per atom above another structure of this formula, one from our own calculations in space group P-62m.", "r²SCAN puts ytterbium's filled 4f states too high, which often closes a gap. In that functional the crystal's electrons nearly fill whole bands, so the real one may well be a semiconductor.", "Spin–orbit coupling takes the ground state's density of states at the Fermi level from 0.19 to 3.85 per eV per atom. So large a change may come from a sharp peak, and is then unreliable."]}, "run_times": {"this_property": ["r²SCAN single point with band energies, 11 runs (12 atoms, 200 k-points): from 16 s (bands at 69 k-points) to 72 s (bands at 1,001 k-points) on 16 vCPUs (AMD EPYC), summing to 7.9 min.", "BoltzTraP2, band interpolation and Boltzmann transport, 5 runs (12 atoms, 30 bands): from 8 s (69 irreducible k-points) to 58 s (2,655 irreducible k-points) on 4 vCPUs (AMD EPYC), summing to 1.7 min.", "Together these used 2.2 vCPU-hours."]}}